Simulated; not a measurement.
{"material": "amorphous Si₉₀Zr₁₀ oxynitride with 86% N", "family": "silicate glasses and oxynitrides", "design": {"base": "Si", "second": "Zr", "second_percent": 10, "third": null, "third_percent": 0, "fourth": null, "fourth_percent": 0, "nitrogen": 86}, "nominal_atomic_percent": {"N": 50.15, "O": 8.16, "Si": 37.52, "Zr": 4.17}, "method": "One cell of this glass, which learned potentials quenched from the melt and DFT then relaxed. One cell's values scatter about the glass's. Springs kept the hot anions from pairing. So fast a quench leaves more disorder than a real glass has, and the composition may really crystallise or unmix. VASP then calculated the cells in r²SCAN+rVV10 at one k-point, without spin. A cell counts as relaxed if no force is over 0.15 eV/Å. A learned potential proposes how the ions follow a strain or a field, and directions in which it slides are pinned. That can leave one cell's modulus a fifth too high. The moduli are Voigt's averages, an upper bound. Neighbours are counted within 1.32 times the cation's usual distance to its three nearest anions, and their means are over the cations. The mean bond length averages each kind of bond's median. The formation energy is from the elements' crystals and molecules, whose runs had their own cutoff and k-meshes, with no correction. The electrons' responses are plain r²SCAN's. The spectrum is of independent electrons on a finer mesh, with the empty bands raised by HSE06's shift. Tauc's line is fitted where α is 30,000 to 200,000 per cm, and no gap is given where it ends well below the cells' lowest transitions. The index is at 633 nm, from ε∞ in a finite field, with that spectrum's dispersion.", "check_against_measurements": {"summary": "Against measurements on dense films and bulk glasses of oxides and oxynitrides, this method's mean error, and its root-mean-square error in a change, were: density 1% low and 5% (45 cases); Young's modulus 18% low and 21% (29 cases); index 1% high and 3% (34 cases); dielectric constant κ 3% low and 37% (76 cases); Tauc gap 13% low and 23% (31 cases, and 1 with no value). Over amorphous materials of all sorts, they were 1% high and 2% for 50 bond lengths, and 1% high and 13% for 53 coordination numbers. No formation energy or thermal conductivity was compared.", "properties": {"density": {"bar": "met", "least_change_taken_as_resolved": "12%"}, "Young's modulus": {"bar": "missed, with an error in a change of 21% (23% among films), against a bar of 11% and 64% for predicting no change", "least_change_taken_as_resolved": "26%"}, "refractive index": {"bar": "missed, with an error in a change of 4.1% among films, against a bar of 3.5% and 19% for predicting no change", "least_change_taken_as_resolved": "7%"}, "dielectric constant κ": {"bar": "missed, with an error in a change of 37% (45% among films), against a bar of 15% and 90% for predicting no change", "least_change_taken_as_resolved": "57%"}, "Tauc gap": {"bar": "missed, with an error in a change of 23%, against a bar of 9% and 39% for predicting no change", "least_change_taken_as_resolved": "26%"}, "mean bond length": {"bar": "missed, with an error in a change of 2.7% among films, against a bar of 2% and 22% for predicting no change", "least_change_taken_as_resolved": "4%"}, "mean coordination number": {"bar": "missed, with an error in a change of 13% (15% among films), against a bar of 10% and 69% for predicting no change", "least_change_taken_as_resolved": "17%"}}}, "atoms_in_the_cell": {"N": 48, "O": 8, "Si": 36, "Zr": 4}, "density_g_per_cm3": 3.38, "youngs_modulus_gpa": 221.013, "mean_coordination": 4.225, "mean_bond_length_angstrom": 1.799, "formation_energy_ev_per_atom": -1.374, "static_dielectric_constant": 10.221, "refractive_index": 2.086, "tauc_gap_ev": 3.763, "bulk_modulus_gpa": 162.26, "shear_modulus_gpa": 86.809, "electronic_dielectric_constant": 4.2, "hse06_gap_between_levels_at_gamma_ev": 3.722, "failures": [], "structure_from_the_learned_potential": {"cubic_cell_side_angstrom": 10.238, "positions_angstrom": {"N": [[3.745, 7.967, 4.369], [9.522, 9.996, 5.459], [1.693, 6.641, 8.095], [3.265, 3.319, 10.02], [8.126, 2.917, 6.844], [0.128, 0.207, 2.653], [5.865, 4.307, 0.892], [1.268, 3.926, 8.476], [5.921, 3.551, 8.542], [3.214, 2.579, 5.277], [4.262, 5.18, 4.64], [9.497, 5.374, 7.008], [9.447, 6.318, 2.371], [4.524, 9.277, 1.997], [5.648, 1.812, 6.296], [5.774, 9.312, 8.925], [7.943, 9.124, 3.431], [1.135, 9.276, 9.005], [8.643, 8.278, 0.019], [9.689, 8.139, 7.391], [8.738, 3.481, 1.866], [7.661, 0.703, 1.286], [1.12, 8.043, 1.433], [6.681, 4.698, 5.985], [6.784, 9.164, 6.149], [4.38, 7.587, 7.325], [8.845, 4.45, 4.398], [3.411, 8.1, 10.018], [1.023, 4.989, 0.949], [4.21, 10.014, 5.738], [8.191, 1.596, 3.831], [8.493, 7.149, 5.199], [6.77, 5.906, 3.264], [0.024, 1.577, 0.307], [4.369, 6.542, 2.105], [2.038, 0.78, 6.955], [1.972, 5.762, 3.196], [8.078, 2.778, 9.658], [2.299, 0.373, 0.739], [10.064, 1.305, 7.856], [1.554, 2.609, 2.601], [6.142, 7.121, 0.538], [3.943, 1.62, 8.242], [0.651, 1.749, 4.883], [4.857, 1.645, 1.089], [8.148, 5.435, 10.14], [3.122, 0.61, 3.338], [7.302, 7.158, 8.013]], "O": [[3.479, 5.616, 9.485], [3.63, 3.975, 2.256], [3.912, 4.226, 7.206], [1.967, 8.469, 6.316], [6.381, 3.416, 3.638], [7.687, 0.698, 8.314], [1.785, 4.918, 5.926], [5.816, 0.26, 3.902]], "Si": [[2.02, 4.216, 2.346], [8.025, 3.243, 3.439], [3.582, 6.409, 3.602], [0.999, 1.22, 1.628], [4.2, 3.279, 8.51], [8.225, 8.869, 5.122], [0.48, 0.835, 6.331], [8.416, 6.065, 3.826], [5.947, 4.82, 4.431], [4.623, 7.886, 1.017], [3.641, 1.308, 6.531], [5.872, 0.302, 5.64], [5.896, 5.868, 1.726], [3.339, 7.012, 8.655], [0.981, 5.159, 7.352], [6.419, 3.204, 6.859], [4.477, 3.277, 1.063], [9.267, 4.976, 1.157], [2.148, 4.613, 9.724], [3.741, 0.543, 1.685], [2.183, 1.88, 4.098], [1.972, 8.931, 0.226], [3.256, 4.222, 5.716], [8.69, 6.883, 6.932], [7.278, 0.405, 2.936], [9.708, 0.807, 4.092], [7.547, 7.077, 9.781], [8.455, 4.366, 6.061], [6.985, 4.09, 9.827], [0.965, 6.52, 2.04], [3.557, 8.407, 6.032], [8.607, 2.062, 8.177], [8.707, 2.038, 0.824], [6.04, 8.304, 7.603], [1.094, 8.171, 7.665], [4.186, 9.546, 3.734]], "Zr": [[1.718, 1.505, 8.909], [9.299, 8.815, 1.864], [9.179, 9.543, 8.76], [5.94, 0.857, 9.495]]}}, "structure_relaxed_by_dft": {"cubic_cell_side_angstrom": 10.226, "positions_angstrom": {"N": [[3.731, 7.952, 4.365], [9.517, 9.991, 5.449], [1.679, 6.641, 8.098], [3.259, 3.312, 10.009], [8.127, 2.914, 6.835], [0.146, 0.161, 2.668], [5.86, 4.302, 0.886], [1.278, 3.915, 8.453], [5.928, 3.516, 8.545], [3.207, 2.587, 5.25], [4.263, 5.18, 4.635], [9.488, 5.385, 7.005], [9.438, 6.311, 2.367], [4.513, 9.263, 2.002], [5.639, 1.806, 6.289], [5.762, 9.309, 8.912], [7.932, 9.127, 3.433], [1.157, 9.283, 8.988], [8.622, 8.278, 0.03], [9.651, 8.17, 7.414], [8.732, 3.472, 1.863], [7.582, 0.726, 1.275], [1.115, 8.027, 1.422], [6.681, 4.694, 5.983], [6.769, 9.151, 6.143], [4.365, 7.583, 7.312], [8.844, 4.447, 4.397], [3.412, 8.082, 10.008], [1.019, 4.982, 0.935], [4.196, 9.999, 5.724], [8.182, 1.593, 3.814], [8.487, 7.151, 5.2], [6.771, 5.905, 3.264], [10.199, 1.451, 0.303], [4.372, 6.533, 2.108], [2.032, 0.791, 6.94], [1.974, 5.74, 3.186], [8.122, 2.811, 9.642], [2.3, 0.364, 0.738], [10.068, 1.311, 7.849], [1.529, 2.591, 2.564], [6.131, 7.112, 0.536], [3.932, 1.623, 8.222], [0.652, 1.754, 4.863], [4.852, 1.64, 1.08], [8.14, 5.441, 10.132], [3.125, 0.62, 3.329], [7.268, 7.121, 8.007]], "O": [[3.49, 5.596, 9.445], [3.624, 3.956, 2.26], [3.946, 4.209, 7.18], [1.944, 8.464, 6.301], [6.374, 3.418, 3.635], [7.696, 0.709, 8.334], [1.794, 4.93, 5.926], [5.807, 0.259, 3.901]], "Si": [[2.011, 4.195, 2.33], [8.024, 3.24, 3.435], [3.573, 6.394, 3.597], [0.984, 1.176, 1.624], [4.2, 3.28, 8.503], [8.217, 8.868, 5.126], [0.473, 0.846, 6.312], [8.415, 6.062, 3.831], [5.946, 4.824, 4.43], [4.621, 7.872, 1.021], [3.626, 1.32, 6.51], [5.858, 0.297, 5.636], [5.899, 5.859, 1.725], [3.334, 7.008, 8.642], [0.975, 5.165, 7.347], [6.417, 3.196, 6.851], [4.476, 3.27, 1.063], [9.25, 4.966, 1.151], [2.15, 4.607, 9.703], [3.74, 0.544, 1.686], [2.179, 1.88, 4.072], [1.982, 8.913, 0.223], [3.259, 4.224, 5.703], [8.675, 6.893, 6.941], [7.252, 0.413, 2.93], [9.698, 0.799, 4.078], [7.53, 7.075, 9.767], [8.45, 4.367, 6.059], [6.99, 4.09, 9.818], [0.972, 6.5, 2.029], [3.538, 8.394, 6.02], [8.62, 2.075, 8.169], [8.669, 2.021, 0.825], [6.031, 8.291, 7.589], [1.077, 8.168, 7.655], [4.17, 9.534, 3.737]], "Zr": [[1.728, 1.494, 8.89], [9.279, 8.77, 1.878], [9.203, 9.577, 8.817], [5.915, 0.871, 9.474]]}}, "run_times": ["melt and quench on the learned potential PET-MAD-S 1.6 (with VASP's single points, to correct its pressure), 6 runs (96 to 103 atoms): 6,500 to 7,070 s each on 4 vCPUs (AMD EPYC).", "r²SCAN+rVV10 relaxation in VASP, 6 runs (96 to 103 atoms): 157 to 618 s each on 16 vCPUs (AMD EPYC, Intel Xeon).", "r²SCAN response to a field in VASP, 4 runs (96 to 103 atoms): 621 to 1,872 s each on 16 vCPUs (AMD EPYC, Intel Xeon).", "r²SCAN+rVV10 force constants in VASP, 4 runs (96 to 103 atoms): 488 to 798 s each on 16 vCPUs (AMD EPYC, Intel Xeon).", "r²SCAN+rVV10 elastic constants in VASP, 6 runs (96 to 103 atoms): 671 to 1,183 s each on 16 vCPUs (AMD EPYC).", "HSE06 levels in VASP, 4 runs (96 to 103 atoms): 111 to 208 s each on 16 vCPUs (AMD EPYC).", "r²SCAN optical spectrum in VASP, 4 runs (96 to 103 atoms): 277 to 916 s each on 16 vCPUs (AMD EPYC, Intel Xeon)."]}